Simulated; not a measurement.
{"formula": "AlSb", "space_group": "F-43m", "property": "large polarons", "method": {"name": "r²SCAN+rVV10, by Fröhlich's model and Feynman's solution of it, from the band masses, the Born charges and the vibrations at Γ, with the response to a field in r²SCAN", "program": "dft", "known_error": "In our tests on six simple semiconductors and halides, the electrons' coupling lay within 20% of the value that follows from measurements in five (listed by Devreese, arXiv:cond-mat/0004497) and was half of it in CuCl (whose measured phonon we took from memory), and holes, edges of d or f bands and compounds of Pb, Bi or Po weren't tested."}, "notes": ["Spin–orbit coupling is left out. Where the edge is made of the p, d or f levels of Sb, it can change a mass severalfold, and the other values change with the mass.", "Masses are in electron masses, at the polar phonons' energy from each band edge, and α is the Fröhlich coupling. The model leaves out short-range forces, which can trap a carrier whatever its α.", "Here k is in the reciprocal vectors of the cell that is given.", "The remaining notes are on the crystal's structure and ground state.", "The gap in r²SCAN+rVV10 is typically 20 to 30% too narrow, by our tests.", "With spin–orbit coupling a gap in r²SCAN+rVV10 is usually too narrow, so it needn't be nearer the real one than the gap without."], "caution": "Some of these results are doubtful; see the notes after them.", "values": {"electron_frohlich_coupling": 0.12, "electron_polaron_binding_meV": 5.0, "electron_polaron_mass_m_e": 0.33, "hole_frohlich_coupling": 0.131, "hole_polaron_binding_meV": 5.5, "hole_polaron_mass_m_e": 0.41, "mean_longitudinal_polar_phonon_meV": 42}, "structure": {"cell": {"a": 6.159}, "sites": [["Al", "4a", 0, 0, 0], ["Sb", "4c", 0.25, 0.25, 0.25]], "relaxed_in": "r²SCAN+rVV10", "starting_structure": "a measured one from the Crystallography Open Database"}, "ground_state": {"method": "r²SCAN+rVV10", "program": "dft", "energy_above_hull_meV_per_atom": 0, "magnetic_order": "none"}, "notes_on_the_results": {"notes": ["ε∞ is 10.15 and ε₀ is 11.4, and 1/ε∞ − 1/ε₀, as a mean over directions, is 0.0111. The longitudinal polar modes that screen most lie at about 42 meV.", "Electrons, at a point near k = (0.89, 0, 0): the conductivity mass is 0.32, and α uses ⟨√m⟩² = 0.36. Summed over the polar modes, α is 0.12, and with a mean phonon of 42 meV the length √(ħ/2mω) is 16.0 Å. The polaron is bound by 5.0 meV, and its mass is 0.33. With the band's anisotropy, the coupling is taken to add to the polaron's mass as α = 0.14 would in a round band. By direction and band, the masses run from about 0.22 to 1.1 or more, so one mass stands for them only roughly.", "Holes, at Γ: the conductivity mass is 0.40, and α uses ⟨√m⟩² = 0.43, over 3 bands. Summed over the polar modes, α is 0.13, and with a mean phonon of 42 meV the length √(ħ/2mω) is 14.6 Å. The polaron is bound by 5.5 meV, and its mass is 0.41. With the band's anisotropy, the coupling is taken to add to the polaron's mass as α = 0.15 would in a round band. By direction and band, the masses run from about 0.081 to 2.2 or more, so one mass stands for them only roughly.", "With so narrow a calculated gap, ε∞ and a light band's mass can be far off, and the polarons' values with them."]}, "run_times": {"this_property": ["r²SCAN+rVV10 finite-difference Γ-point phonons with their ground state (2 atoms, 6×6×6 k-mesh): 12 s on 4 vCPUs (Intel Xeon).", "r²SCAN DFPT permittivity and Born charges with their ground state (2 atoms, 6×6×6 k-mesh, 8×8×8 k-mesh for the field's response in a reduced basis): 19 s on 4 vCPUs (Intel Xeon).", "r²SCAN+rVV10 single point with band energies, 3 runs (2 atoms, 6×6×6 k-mesh): from 2 s (bands at 49 k-points) to 5 s (bands at 50 k-points) on 4 vCPUs, summing to 9 s.", "Together these used 2.7 vCPU-minutes."]}}